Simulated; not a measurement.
{"material": "amorphous Al₆₀Ta₄₀ oxide", "nominal_atomic_percent": {"Al": 20.69, "O": 65.52, "Ta": 13.79}, "how_its_cells_were_made": "The learned potential PET-MAD-S 1.6 cooled 6 melts of about 99 atoms (starting temperature 4000 to 4300 K) at 89 to 95 K/ps, with its pressure corrected to DFT's, to 45% of their starting temperature, and then to 300 K in a few ps. VASP, in r²SCAN+rVV10 without spin, then relaxed each glass's atoms and volume at 0 K. Springs kept the hot anions from pairing. So fast a quench leaves more disorder than a real glass has, and the composition may really crystallise or unmix.", "cell": "Number 1 of 6. One cell's values scatter about the glass's.", "atoms_in_the_cell": {"Al": 20, "O": 65, "Ta": 14}, "structure": {"method": "A learned potential's quench, last relaxed in r²SCAN+rVV10 by our DFT code.", "cubic_cell_side_angstrom": 11.014, "positions_angstrom": {"Al": [[3.98, 5.27, 2.86], [8.14, 6.22, 10.34], [3.43, 3.85, 10.33], [2.01, 6.53, 9.16], [6.36, 2.89, 2.63], [4.83, 7.93, 8.0], [9.82, 6.89, 8.02], [6.16, 10.83, 2.53], [10.19, 1.57, 5.35], [9.07, 8.9, 10.62], [10.3, 9.64, 6.7], [9.42, 6.77, 1.89], [1.73, 3.5, 8.34], [6.77, 8.01, 1.69], [2.66, 7.21, 1.43], [0.12, 6.99, 10.97], [5.86, 7.04, 4.81], [0.68, 5.99, 3.15], [5.5, 5.44, 0.72], [10.85, 4.63, 5.93]], "O": [[9.66, 8.04, 6.69], [9.45, 10.38, 8.04], [5.59, 2.73, 8.61], [10.79, 8.74, 10.85], [10.74, 4.71, 2.48], [3.14, 10.17, 5.76], [5.87, 1.39, 1.92], [9.84, 2.58, 0.91], [3.37, 2.87, 6.21], [8.8, 1.69, 6.49], [7.7, 4.96, 9.21], [8.04, 3.36, 2.7], [6.17, 7.67, 3.24], [5.26, 6.24, 8.19], [3.13, 2.56, 9.16], [3.11, 1.18, 3.9], [1.89, 6.74, 10.93], [9.47, 8.5, 4.12], [2.97, 3.48, 0.93], [7.03, 10.43, 6.46], [10.9, 10.22, 2.13], [9.59, 5.6, 6.78], [2.38, 6.18, 2.89], [10.06, 10.67, 5.33], [2.03, 9.82, 9.88], [6.37, 0.35, 8.75], [0.13, 7.15, 1.92], [8.51, 8.21, 1.25], [4.81, 0.91, 6.57], [0.25, 6.68, 9.04], [7.86, 10.48, 2.81], [10.23, 3.36, 4.86], [5.51, 4.37, 2.09], [4.25, 6.43, 1.39], [2.35, 8.91, 1.45], [5.04, 4.58, 10.29], [0.05, 6.04, 4.8], [0.39, 2.94, 9.33], [0.9, 1.35, 5.81], [10.94, 0.31, 10.56], [4.75, 5.65, 4.5], [3.42, 3.72, 3.55], [1.11, 4.2, 6.93], [5.41, 10.38, 4.06], [5.76, 8.45, 9.53], [5.92, 4.27, 6.58], [5.87, 2.7, 4.33], [2.62, 0.62, 7.85], [9.72, 1.26, 3.62], [8.61, 1.74, 9.23], [9.61, 6.0, 0.26], [7.37, 6.68, 5.62], [4.48, 0.27, 10.22], [2.52, 4.88, 9.19], [7.92, 10.17, 10.41], [0.87, 2.46, 2.75], [8.74, 7.57, 9.36], [5.92, 9.56, 1.18], [4.44, 9.75, 7.89], [3.01, 7.71, 8.3], [0.91, 9.37, 7.18], [5.19, 8.13, 6.12], [2.23, 0.67, 1.2], [6.83, 6.54, 0.5], [8.72, 6.18, 3.35]], "Ta": [[9.57, 10.29, 3.44], [10.18, 1.92, 10.24], [2.71, 1.03, 5.72], [5.25, 10.12, 5.86], [4.7, 3.75, 5.21], [1.22, 10.17, 0.66], [6.04, 4.61, 8.46], [8.09, 0.55, 7.74], [9.12, 6.85, 5.08], [2.57, 2.22, 2.34], [6.04, 10.09, 10.26], [4.48, 1.2, 8.54], [9.86, 3.11, 2.81], [2.45, 9.7, 8.09]]}}, "density": {"method": "The volume that VASP's r²SCAN+rVV10 gave after the learned potential's quench.", "known_error": "It was 4% from the measured density (root mean square) in 45 oxide glasses and dense films.", "g_per_cm3": 5.11}, "thermal_conductivity": {"method": "Calculated by the harmonic theory of Allen and Feldman, in r²SCAN+rVV10 without spin, by our plane-wave PAW DFT code. That relaxed the cell's atoms again at its volume, to 0.003 eV/Å, and found its force constants by perturbation theory, at 500 eV and Γ. They were interpolated to 4×4×4 wavevectors, with the long-ranged forces of the Born charges. A mode's diffusivity sums its couplings to the others by the heat flux, and we gave that sum's delta function a Gaussian's standard deviation of 1.3 meV, which is four spacings of the lower half of the modes. The modes have Bose–Einstein statistics, and the structure is frozen at every temperature. Anharmonicity, the long free paths of sound waves, any electrons' heat and a film's interfaces are left out.", "known_error": "It usually reads low, and it failed its check on films. For about 55 bulk oxide glasses at room temperature, it gave a median 0.8 of the measured value, and 0.65 to 1.1 for eight in ten. About a quarter of those were measured as diffusivities, which we multiplied by our own heat capacities. For 19 oxide and nitride films the median was 0.8 too, but that range was 0.5 to 1.6, and it predicted the changes between one laboratory's films no better than assuming none. In–Zn and In–Ga–Zn oxides read 0.45 to 0.75, and no oxide of Hf or Zr could be checked. Other temperatures are nearly unchecked, and the cold values can be much lower still, as Si₃N₄'s was at 100 K.", "at_300_k_w_per_m_k": 0.78, "along_x_y_and_z_at_300_k_w_per_m_k": [0.801, 0.755, 0.784], "by_temperature_w_per_m_k": {"100 K": 0.365, "150 K": 0.521, "200 K": 0.634, "250 K": 0.717, "300 K": 0.78, "400 K": 0.863, "500 K": 0.913, "600 K": 0.944}}, "dielectric_response": {"method": "Perturbation theory in r²SCAN+rVV10 by our DFT code, on a shifted 2×2×2 mesh, with the ions' part from the harmonic modes at Γ. One soft mode can dominate that part in a cell.", "known_error": "These weren't themselves checked against measurements. In 356 oxide cells both constants were a median 2% above those of a method in VASP, whose static constant erred by about 25% against measured oxides. That one was 1.6 to 1.8 times too high for five of nine films with much La or Zr, and only 0.4 to 0.6 of the four highest measured constants, those of Nb₂O₅, SrTa₂O₆, LaLuO₃ and a bismuth borate.", "electronic_dielectric_constant": 3.23, "static_dielectric_constant": 9.94, "mean_born_charges_e": {"Al": 2.94, "O": -2.05, "Ta": 5.34}}, "run_times": ["r²SCAN+rVV10 relaxation, perturbation theory with a field and Allen–Feldman sums in our DFT code (99 atoms): 408 s on 16 vCPUs (AMD EPYC)."]}